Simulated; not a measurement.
{"formula": "MgHg3Te4", "space_group": "P-43m", "property": "core-level binding energy in X-ray photoemission", "of": {"line": "Te 3d5/2"}, "method": {"name": "HSE06 without the valence electrons' spin–orbit coupling, with a core electron taken out of one atom in a supercell of 32 atoms, and the valence electrons relaxed (ΔSCF)", "program": "dft", "known_error": "In our tests without moments, this calculation in HSE06 put 15 measured lines of elements past Ti too low by 0.4 to 2.8 eV, so only differences between one element's crystals should be set against measurements."}, "notes": ["The hole leaves the supercell charged. The DFT code adds 0.19 eV for its periodic images, with the electrons' permittivity of 10.7 that it gives in r²SCAN.", "Counted from the valence band's top, an energy tells as much of that top as of the atom's charge, and a spectrum that is counted from the Fermi level would lie higher.", "If the valence band's top is mainly of the p states of Te, spin–orbit coupling would raise it, and the energy with it, by tenths of an eV.", "The energies are the calculation's own, with no measured line to set their scale. In the supercell, the DFT code's search for a lower state of the electrons was off. Satellites, vibrations and surfaces are left out.", "The remaining notes are on the crystal's structure and ground state.", "The ground state's two gaps alone don't show whether spin–orbit coupling has inverted the bands.", "With spin–orbit coupling a gap in r²SCAN+rVV10 is usually too narrow, unless the bands are inverted, so it needn't be nearer the real one than the gap without."], "caution": "The crystal's structure or ground state is in some doubt; see the notes after the results.", "values": {"binding_energy_from_the_valence_band_top_eV": 568.92, "counted_from": "the valence band's top"}, "structure": {"cell": {"a": 6.504}, "sites": [["Mg", "1a", 0, 0, 0], ["Hg", "3c", 0, 0.5, 0.5], ["Te", "4e", 0.2473, 0.2473, 0.2473]], "relaxed_in": "r²SCAN+rVV10", "starting_structure": "a calculated one, made by putting other elements into a structure from the Materials Project or the Crystallography Open Database and relaxing it with the learned potential PET-OMat"}, "ground_state": {"method": "r²SCAN+rVV10", "program": "dft", "energy_above_hull_meV_per_atom": 13, "magnetic_order": "none"}, "notes_on_the_results": {"notes": ["The same calculation in plain r²SCAN gives 571.83 eV. Part of that difference is the core's own, and alike in all of the element's crystals.", "The remaining notes are on the crystal's structure and ground state.", "In r²SCAN+rVV10, a gap as narrow as this crystal's is often half the real one, or less."]}, "run_times": {"this_property": ["HSE06 single point (8 atoms, 32 k-points): 21 s on 16 vCPUs (AMD EPYC).", "r²SCAN DFPT permittivity and Born charges with their ground state (8 atoms, 128 k-points, further k-points of its own for the field's response): 3.0 min on 4 vCPUs (Intel Xeon Platinum 8488C).", "pydefect, image-charge correction: 2 s on 4 vCPUs (AMD EPYC).", "HSE06 ΔSCF core-level binding energy from a ground state and a spin-polarised core-hole run (32 atoms, 2×2×2 k-mesh): 13 min on 32 vCPUs (AMD EPYC).", "r²SCAN+rVV10 single point (8 atoms, 32 k-points): 7 s on 4 vCPUs (AMD EPYC).", "r²SCAN single point (8 atoms, 32 k-points): 7 s on 4 vCPUs (AMD EPYC).", "r²SCAN ΔSCF core-level binding energy from a ground state and a spin-polarised core-hole run (32 atoms, 2×2×2 k-mesh): 46 s on 16 vCPUs (AMD EPYC).", "Together these used 7.4 vCPU-hours."]}}